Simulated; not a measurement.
{"formula": "C18H16BrS8", "space_group": "P-1", "property": "plasma frequency and Fermi velocity", "method": {"name": "r²SCAN+rVV10", "program": "The DFT code and BoltzTraP2 26.3.1", "known_error": "In our tests on 28 metals, its plasma frequencies missed the measured ones by 13% in the median and were mostly too high, most of all in the magnets Fe and FeSn, at 1.7 and 2.6 times the measured."}, "notes": ["BoltzTraP2 interpolated the bands from 631 irreducible k-points. The sums over the Fermi surface are at 300 K, without spin–orbit coupling. The plasma frequency is Drude's, unscreened. All electrons are taken to have one mean free path λ, which isn't calculated. Correlations that make electrons heavier are left out."], "caution": "Some of these results are doubtful; see the notes after them.", "values": {"plasma_frequency_eV": 0.78, "rms_fermi_velocity_1e5_m_per_s": 1.49, "resistivity_times_mean_free_path_1e-16_ohm_m2": 128, "lowest_plasma_frequency_eV": 0.05, "highest_plasma_frequency_eV": 1.15, "resistivity_times_mean_free_path_along_best_axis_1e-16_ohm_m2": 64.2, "resistivity_times_mean_free_path_along_worst_axis_1e-16_ohm_m2": null}, "structure": {"cell": {"a": 6.252, "b": 7.162, "c": 12.557, "alpha": 71.02, "beta": 83.92, "gamma": 71.89}, "sites": [["C", "2i", 0.0674, 0.3705, 0.1905], ["C", "2i", 0.2077, 0.3317, 0.2889], ["C", "2i", 0.2352, 0.3994, 0.09], ["C", "2i", 0.3599, 0.851, 0.2306], ["C", "2i", 0.4, 0.2586, 0.4738], ["C", "2i", 0.4187, 0.3394, 0.2599], ["C", "2i", 0.4298, 0.1409, 0.799], ["C", "2i", 0.4465, 0.2196, 0.5846], ["C", "2i", 0.4606, 0.391, 0.1361], ["H", "2i", 0.0019, 0.2408, 0.1992], ["H", "2i", 0.0777, 0.4917, 0.8193], ["H", "2i", 0.1667, 0.5476, 0.0265], ["H", "2i", 0.2606, 0.2772, 0.0518], ["H", "2i", 0.2306, 0.8775, 0.1711], ["H", "2i", 0.361, 0.1065, 0.8838], ["H", "2i", 0.3943, 0.7235, 0.8857], ["H", "2i", 0.5046, 0.4596, 0.8968], ["S", "2i", 0.1361, 0.2789, 0.4301], ["S", "2i", 0.2495, 0.1836, 0.6926], ["S", "2i", 0.2906, 0.8, 0.3714], ["S", "2i", 0.4001, 0.7061, 0.6334], ["Br", "1a", 0, 0, 0]], "relaxed_in": "r²SCAN+rVV10", "starting_structure": "a measured one from the Crystallography Open Database"}, "ground_state": {"method": "r²SCAN+rVV10", "program": "dft", "energy_above_hull_meV_per_atom": 186, "magnetic_order": "none"}, "notes_on_the_results": {"notes": ["The plasma frequency is 1.15 eV at 7° from the normal to the bc plane, 0.70 at 7° from b and 0.05 normal to the ab plane, with a root mean square of 0.78. On their own k-mesh, these sums have 0.12 states per eV and atom at the Fermi level.", "The resistivity times λ is 64.2 × 10⁻¹⁶ Ω m² at 3° from the normal to the bc plane, 129 at 3° from b and 17000 normal to the ab plane, with a harmonic mean of 128. A product of over 999 isn't given as a value, since it is only rough, and the k-mesh's noise can make it far too low.", "A plasma frequency under 0.2 eV may be mostly the k-mesh's noise.", "The remaining notes are on the crystal's structure and ground state.", "The ground state's Fermi level lies about 0.9 eV above a gap of about 0.8 eV, with 3 electrons between them for every 43 atoms, and about 0.2 eV below a gap of about 1.5 eV, with 1 hole between them for every 43 atoms. A functional without exact exchange, or a high symmetry, can spread out a carrier that the real crystal traps."]}, "run_times": {"this_property": ["r²SCAN+rVV10 single point with band energies, 5 runs (43 atoms, 120 k-points): from 28 s (bands at 86 k-points) to 69 s (bands at 320 k-points) on 16 vCPUs, summing to 4.3 min.", "BoltzTraP2, band interpolation and Boltzmann transport, 3 runs (43 atoms, 2 bands): from 2 s (86 irreducible k-points) to 3 s (631 irreducible k-points) on 4 vCPUs (AMD EPYC), summing to 7 s.", "Together these used 69 vCPU-minutes."]}}